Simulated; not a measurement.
{"series": "dissociative adsorption, as the face changes (reaction: AsH₃(g) → AsH₂* + H*; crystal: Ge; cover of the other sites: none)", "what_changes": "the face", "about": "These values are gathered from the members' own records, and the series may have further members that aren't given here. A pair of members is compared in the methods that have both. The methods disagree on it if two put it in opposite orders, each by more than any stated margin, and it's otherwise too close to tell if one is within that margin. Signs are counted likewise. A percentage is null where the mean size is within the margin. Agreement between methods doesn't show that they're right.", "quantities": [{"quantity": "the barrier from the lowest earlier minimum on the surface to the saddle, in eV", "methods_and_checks": ["Plane-wave PAW DFT on slabs in the DFT code, with no zero-point terms. A learned potential proposed the structures, r²SCAN+rVV10 converged them, and any other method is a single point on those. This sort of step missed our check against measurements. Against 3 measured activation energies of hydrides' and HCl's sticking on Si(001) and Ge(001), with zero-point terms added and the lowest of our mechanisms for each, r²SCAN+rVV10 was off by 0.33 eV on average (98% of their mean size), and too low in each. On the same structures the error was 0.26 eV (77%) in HSE06-D3(BJ), 0.21 eV (62%) in rev-vdW-DF2, 0.19 eV (57%) in RPBE. An apparent activation energy of sticking is only a rough measure of the saddle's energy from the gas. RPBE has no dispersion term, so can put a state that dispersion binds, as it does a large adsorbed molecule, far too high. The methods' agreement is therefore also counted without it."], "members": [{"member": "(001)-2×1, at the two atoms of one dimer (bare Ge and bare Ge)", "r²SCAN+rVV10": 0.7, "HSE06-D3(BJ)": 0.8, "rev-vdW-DF2": 0.72, "RPBE": 0.72}, {"member": "(111)-2×2 with adatoms, at an adatom and the nearest rest atom (bare Ge and bare Ge)", "r²SCAN+rVV10": 0.35, "HSE06-D3(BJ)": 0.39, "rev-vdW-DF2": 0.43, "RPBE": 0.42}], "agreement": {"margin": 0.03, "all methods but RPBE": {"on_each_member's_sign": {"agree": 2, "disagree": 0}, "on_each_pair's_order": {"agree": 1, "disagree": 0}}, "all methods": {"on_each_member's_sign": {"agree": 2, "disagree": 0}, "on_each_pair's_order": {"agree": 1, "disagree": 0}}, "HSE06-D3(BJ) against r²SCAN+rVV10": {"on_each_member's_sign": {"agree": 2, "disagree": 0}, "on_each_pair's_order": {"agree": 1, "disagree": 0}, "mean_difference": 0.07, "mean_absolute_difference_as_percent_of_the_mean_size": 13.3, "mean_absolute_difference_in_changes_between_members_as_percent_of_their_mean_size": 17.1}, "rev-vdW-DF2 against r²SCAN+rVV10": {"on_each_member's_sign": {"agree": 2, "disagree": 0}, "on_each_pair's_order": {"agree": 1, "disagree": 0}, "mean_difference": 0.05, "mean_absolute_difference_as_percent_of_the_mean_size": 9.5, "mean_absolute_difference_in_changes_between_members_as_percent_of_their_mean_size": 17.1}, "RPBE against r²SCAN+rVV10": {"on_each_member's_sign": {"agree": 2, "disagree": 0}, "on_each_pair's_order": {"agree": 1, "disagree": 0}, "mean_difference": 0.045, "mean_absolute_difference_as_percent_of_the_mean_size": 8.6, "mean_absolute_difference_in_changes_between_members_as_percent_of_their_mean_size": 14.3}}}, {"quantity": "the largest rise on the whole way from the reactants to the products, any desorption included, in eV", "methods_and_checks": ["Plane-wave PAW DFT on slabs in the DFT code, with no zero-point terms. A learned potential proposed the structures, r²SCAN+rVV10 converged them, and any other method is a single point on those. This sort of step missed our check against measurements. Against 3 measured activation energies of hydrides' and HCl's sticking on Si(001) and Ge(001), with zero-point terms added and the lowest of our mechanisms for each, r²SCAN+rVV10 was off by 0.33 eV on average (98% of their mean size), and too low in each. On the same structures the error was 0.26 eV (77%) in HSE06-D3(BJ), 0.21 eV (62%) in rev-vdW-DF2, 0.19 eV (57%) in RPBE. An apparent activation energy of sticking is only a rough measure of the saddle's energy from the gas. RPBE has no dispersion term, so can put a state that dispersion binds, as it does a large adsorbed molecule, far too high. The methods' agreement is therefore also counted without it."], "members": [{"member": "(001)-2×1, at the two atoms of one dimer (bare Ge and bare Ge)", "r²SCAN+rVV10": 0.7, "HSE06-D3(BJ)": 0.8, "rev-vdW-DF2": 0.72, "RPBE": 0.72}, {"member": "(111)-2×2 with adatoms, at an adatom and the nearest rest atom (bare Ge and bare Ge)", "r²SCAN+rVV10": 0.35, "HSE06-D3(BJ)": 0.39, "rev-vdW-DF2": 0.43, "RPBE": 0.55}], "agreement": {"margin": 0.03, "all methods but RPBE": {"on_each_member's_sign": {"agree": 2, "disagree": 0}, "on_each_pair's_order": {"agree": 1, "disagree": 0}}, "all methods": {"on_each_member's_sign": {"agree": 2, "disagree": 0}, "on_each_pair's_order": {"agree": 1, "disagree": 0}}, "HSE06-D3(BJ) against r²SCAN+rVV10": {"on_each_member's_sign": {"agree": 2, "disagree": 0}, "on_each_pair's_order": {"agree": 1, "disagree": 0}, "mean_difference": 0.07, "mean_absolute_difference_as_percent_of_the_mean_size": 13.3, "mean_absolute_difference_in_changes_between_members_as_percent_of_their_mean_size": 17.1}, "rev-vdW-DF2 against r²SCAN+rVV10": {"on_each_member's_sign": {"agree": 2, "disagree": 0}, "on_each_pair's_order": {"agree": 1, "disagree": 0}, "mean_difference": 0.05, "mean_absolute_difference_as_percent_of_the_mean_size": 9.5, "mean_absolute_difference_in_changes_between_members_as_percent_of_their_mean_size": 17.1}, "RPBE against r²SCAN+rVV10": {"on_each_member's_sign": {"agree": 2, "disagree": 0}, "on_each_pair's_order": {"agree": 1, "disagree": 0}, "mean_difference": 0.11, "mean_absolute_difference_as_percent_of_the_mean_size": 21.0, "mean_absolute_difference_in_changes_between_members_as_percent_of_their_mean_size": 51.4}}}, {"quantity": "the saddle's energy from the gas, in eV", "methods_and_checks": ["Plane-wave PAW DFT on slabs in the DFT code, with no zero-point terms. A learned potential proposed the structures, r²SCAN+rVV10 converged them, and any other method is a single point on those. This sort of step missed our check against measurements. Against 3 measured activation energies of hydrides' and HCl's sticking on Si(001) and Ge(001), with zero-point terms added and the lowest of our mechanisms for each, r²SCAN+rVV10 was off by 0.33 eV on average (98% of their mean size), and too low in each. On the same structures the error was 0.26 eV (77%) in HSE06-D3(BJ), 0.21 eV (62%) in rev-vdW-DF2, 0.19 eV (57%) in RPBE. An apparent activation energy of sticking is only a rough measure of the saddle's energy from the gas. RPBE has no dispersion term, so can put a state that dispersion binds, as it does a large adsorbed molecule, far too high. The methods' agreement is therefore also counted without it."], "members": [{"member": "(001)-2×1, at the two atoms of one dimer (bare Ge and bare Ge)", "r²SCAN+rVV10": -0.12, "HSE06-D3(BJ)": -0.17, "rev-vdW-DF2": 0.1, "RPBE": 0.51}, {"member": "(111)-2×2 with adatoms, at an adatom and the nearest rest atom (bare Ge and bare Ge)", "r²SCAN+rVV10": 0.06, "HSE06-D3(BJ)": -0.01, "rev-vdW-DF2": 0.17, "RPBE": 0.55}], "agreement": {"margin": 0.03, "all methods but RPBE": {"on_each_member's_sign": {"agree": 0, "disagree": 1, "too_close_to_tell": 1}, "on_each_pair's_order": {"agree": 1, "disagree": 0}}, "all methods": {"on_each_member's_sign": {"agree": 0, "disagree": 1, "too_close_to_tell": 1}, "on_each_pair's_order": {"agree": 1, "disagree": 0}}, "HSE06-D3(BJ) against r²SCAN+rVV10": {"on_each_member's_sign": {"agree": 1, "disagree": 0, "too_close_to_tell": 1}, "on_each_pair's_order": {"agree": 1, "disagree": 0}, "mean_difference": -0.06, "mean_absolute_difference_as_percent_of_the_mean_size": 66.7, "mean_absolute_difference_in_changes_between_members_as_percent_of_their_mean_size": 11.1}, "rev-vdW-DF2 against r²SCAN+rVV10": {"on_each_member's_sign": {"agree": 1, "disagree": 1}, "on_each_pair's_order": {"agree": 1, "disagree": 0}, "mean_difference": 0.165, "mean_absolute_difference_as_percent_of_the_mean_size": 183.3, "mean_absolute_difference_in_changes_between_members_as_percent_of_their_mean_size": 61.1}, "RPBE against r²SCAN+rVV10": {"on_each_member's_sign": {"agree": 1, "disagree": 1}, "on_each_pair's_order": {"agree": 1, "disagree": 0}, "mean_difference": 0.56, "mean_absolute_difference_as_percent_of_the_mean_size": 622.2, "mean_absolute_difference_in_changes_between_members_as_percent_of_their_mean_size": 77.8}}}, {"quantity": "the adsorption energy, in eV", "methods_and_checks": ["Plane-wave PAW DFT on slabs in the DFT code, with no zero-point terms. A learned potential proposed the structures, r²SCAN+rVV10 converged them, and any other method is a single point on those. This sort of step missed our check against measurements. Against 3 measured activation energies of hydrides' and HCl's sticking on Si(001) and Ge(001), with zero-point terms added and the lowest of our mechanisms for each, r²SCAN+rVV10 was off by 0.33 eV on average (98% of their mean size), and too low in each. On the same structures the error was 0.26 eV (77%) in HSE06-D3(BJ), 0.21 eV (62%) in rev-vdW-DF2, 0.19 eV (57%) in RPBE. An apparent activation energy of sticking is only a rough measure of the saddle's energy from the gas. RPBE has no dispersion term, so can put a state that dispersion binds, as it does a large adsorbed molecule, far too high. The methods' agreement is therefore also counted without it."], "members": [{"member": "(001)-2×1, at the two atoms of one dimer (bare Ge and bare Ge)", "r²SCAN+rVV10": -0.82, "HSE06-D3(BJ)": -0.97, "rev-vdW-DF2": -0.62, "RPBE": -0.2}, {"member": "(111)-2×2 with adatoms, at an adatom and the nearest rest atom (bare Ge and bare Ge)", "r²SCAN+rVV10": -0.28, "HSE06-D3(BJ)": -0.41, "rev-vdW-DF2": -0.26, "RPBE": 0.13}], "agreement": {"margin": 0.03, "all methods but RPBE": {"on_each_member's_sign": {"agree": 2, "disagree": 0}, "on_each_pair's_order": {"agree": 1, "disagree": 0}}, "all methods": {"on_each_member's_sign": {"agree": 1, "disagree": 1}, "on_each_pair's_order": {"agree": 1, "disagree": 0}}, "HSE06-D3(BJ) against r²SCAN+rVV10": {"on_each_member's_sign": {"agree": 2, "disagree": 0}, "on_each_pair's_order": {"agree": 1, "disagree": 0}, "mean_difference": -0.14, "mean_absolute_difference_as_percent_of_the_mean_size": 25.5, "mean_absolute_difference_in_changes_between_members_as_percent_of_their_mean_size": 3.7}, "rev-vdW-DF2 against r²SCAN+rVV10": {"on_each_member's_sign": {"agree": 2, "disagree": 0}, "on_each_pair's_order": {"agree": 1, "disagree": 0}, "mean_difference": 0.11, "mean_absolute_difference_as_percent_of_the_mean_size": 20.0, "mean_absolute_difference_in_changes_between_members_as_percent_of_their_mean_size": 33.3}, "RPBE against r²SCAN+rVV10": {"on_each_member's_sign": {"agree": 1, "disagree": 1}, "on_each_pair's_order": {"agree": 1, "disagree": 0}, "mean_difference": 0.515, "mean_absolute_difference_as_percent_of_the_mean_size": 93.6, "mean_absolute_difference_in_changes_between_members_as_percent_of_their_mean_size": 38.9}}}, {"quantity": "the reaction energy, in eV", "methods_and_checks": ["Plane-wave PAW DFT on slabs in the DFT code, with no zero-point terms. A learned potential proposed the structures, r²SCAN+rVV10 converged them, and any other method is a single point on those. This sort of step missed our check against measurements. Against 3 measured activation energies of hydrides' and HCl's sticking on Si(001) and Ge(001), with zero-point terms added and the lowest of our mechanisms for each, r²SCAN+rVV10 was off by 0.33 eV on average (98% of their mean size), and too low in each. On the same structures the error was 0.26 eV (77%) in HSE06-D3(BJ), 0.21 eV (62%) in rev-vdW-DF2, 0.19 eV (57%) in RPBE. An apparent activation energy of sticking is only a rough measure of the saddle's energy from the gas. RPBE has no dispersion term, so can put a state that dispersion binds, as it does a large adsorbed molecule, far too high. The methods' agreement is therefore also counted without it."], "members": [{"member": "(001)-2×1, at the two atoms of one dimer (bare Ge and bare Ge)", "r²SCAN+rVV10": -1.76, "HSE06-D3(BJ)": -1.83, "rev-vdW-DF2": -1.39, "RPBE": -1.01}, {"member": "(111)-2×2 with adatoms, at an adatom and the nearest rest atom (bare Ge and bare Ge)", "r²SCAN+rVV10": -1.14, "HSE06-D3(BJ)": -1.27, "rev-vdW-DF2": -0.8, "RPBE": -0.62}], "agreement": {"margin": 0.03, "all methods but RPBE": {"on_each_member's_sign": {"agree": 2, "disagree": 0}, "on_each_pair's_order": {"agree": 1, "disagree": 0}}, "all methods": {"on_each_member's_sign": {"agree": 2, "disagree": 0}, "on_each_pair's_order": {"agree": 1, "disagree": 0}}, "HSE06-D3(BJ) against r²SCAN+rVV10": {"on_each_member's_sign": {"agree": 2, "disagree": 0}, "on_each_pair's_order": {"agree": 1, "disagree": 0}, "mean_difference": -0.1, "mean_absolute_difference_as_percent_of_the_mean_size": 6.9, "mean_absolute_difference_in_changes_between_members_as_percent_of_their_mean_size": 9.7}, "rev-vdW-DF2 against r²SCAN+rVV10": {"on_each_member's_sign": {"agree": 2, "disagree": 0}, "on_each_pair's_order": {"agree": 1, "disagree": 0}, "mean_difference": 0.355, "mean_absolute_difference_as_percent_of_the_mean_size": 24.5, "mean_absolute_difference_in_changes_between_members_as_percent_of_their_mean_size": 4.8}, "RPBE against r²SCAN+rVV10": {"on_each_member's_sign": {"agree": 2, "disagree": 0}, "on_each_pair's_order": {"agree": 1, "disagree": 0}, "mean_difference": 0.635, "mean_absolute_difference_as_percent_of_the_mean_size": 43.8, "mean_absolute_difference_in_changes_between_members_as_percent_of_their_mean_size": 37.1}}}]}